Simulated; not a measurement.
{"molecule": "TaI2", "what": "How tantalum diiodide ionises, takes up an electron and breaks into ions, in the gas", "formula": "I2Ta", "about": "Each species is calculated as one molecule in vacuum, in its lowest form found. Molecules are chosen to fill series, and some have never been made.", "series": ["The ions of MI2, in the gas", "The ions of TaX2, in the gas", "The ions of TaCl₂₋ₙIₙ, in the gas", "The ions of TaIₙ, in the gas", "Ions by the loss of I from MI2, in the gas", "Ions by the loss of X from TaX2, in the gas", "Ions by the loss of I from TaIₙ, in the gas"], "method": {"program": "PySCF 2.15.1, with density fitting. Our own code converges most of its orbitals, by direct minimisation, moves the atoms, and does some of its sums in a faster order.", "structures": "Relaxed in ωB97X-D3(BJ) and def2-TZVP (def2-SVP on C and H past 12 atoms), with core potentials beyond Kr, and with diffuse s and p functions for an anion. Differences of its forces gave the harmonic vibrations. Hirshfeld's charges and spins rest on spherical, spin-restricted Hartree–Fock atoms in their ground configurations, with fractional fillings.", "search": "A neutral's shapes, conformers and spins were searched with the learned potential OrbMol-v2, and then with DFT. Each ion was relaxed in its likely spins, first in def2-SVP, from the neutral's structure, from forms that the potential proposed and, with up to 8 atoms, from stretched and bent ones. It's the lowest form that any start reached, even if its bonds changed. Other isomers weren't searched for, and may lie lower.", "energies": "Differences of single points on those structures, with all electrons and scalar relativity (X2C), in x2c-TZVPPall with diffuse s, p and d functions (on H, x2c-TZVPall with a diffuse s). Each electronic state is the lowest found in ωB97X-D3(BJ), and the other methods start from it. Open shells are unrestricted, and so is a singlet where that was found to lower it. The main method is ωB97M-V, whose VV10 term is added after convergence, and B2GP-PLYP is a double hybrid. Each species has the spin that is lowest in ωB97M-V, unless all three other functionals put another lower. PBE0, and r²SCAN more so, tend to spread a hole or an extra electron too widely, which makes such ions too stable. An anion counts only if it holds its electron, in ωB97M-V and at its own structure, since the energy of one that doesn't depends on the basis.", "CCSD(T)": "On BHandHLYP's determinant of the same state, in x2c-QZVPPall with diffuse s to f functions (on H, x2c-TZVPPall with diffuse s and p). The empty orbitals are cut to the natural ones with fillings over about 10⁻⁴, and MP2 adds the rest. The valence is correlated, with the outer core of groups 1 to 12 and the filled d shell of groups 13 and 14. It isn't extrapolated to a complete basis.", "shared_terms": "Every method's value includes the same spin–orbit shift, from two-component X2C with Boettger's screening, in a split-valence basis, with 30% exact and 70% non-collinear Slater exchange, whose spin part is scaled where a transition metal's spin would otherwise change. In tests that scaling itself lowered a state by up to 0.14 eV (2% of an ionisation energy), and which states had it isn't recorded. The shift can also miss much of a degenerate level's lowering, which matters most in small radicals of heavy metals. Adiabatic values and thresholds are for 0 K, with the same unscaled zero-point energies. Vertical ones have none. An affinity is positive where the anion lies below the neutral.", "neutrals_whose_search_was_refined_in_PBE0-D3(BJ)_in_dft": ["TaI2", "TaI"]}, "checks_against_measurements": ["On 24 measured vertical ionisation energies of transition metals' compounds (d⁰ and d¹⁰ halides and oxides, metallocenes and two carbonyls), ωB97M-V is off by a mean of 0.22 eV (2.3%), which passes the limit of 5% that was set beforehand, as do its trends. It had no case like this one, so this counts as unchecked.", "On 23 measured adiabatic ionisation energies of transition metals' compounds (small oxides, carbonyls, Cp compounds and three monofluorides), ωB97M-V is off by a mean of 0.22 eV (2.9%), which passes the limit of 5% that was set beforehand, as do its trends. It had no case like this one, so this counts as unchecked.", "On 36 measured adiabatic electron affinities of transition metals' compounds (mostly oxides and carbonyls, with only two halides), ωB97M-V is off by a mean of 0.20 eV (9.8%), which passes the limit of 12% that was set beforehand, as do its trends. It had no case like this one, so this counts as unchecked.", "On 14 measured vertical detachment energies (two thirds of them of metal halides' closed-shell anions), ωB97M-V is off by a mean of 0.13 eV (2.7%), but that is too few to judge. It gave no value for 1 more. Its mean signed error is -2.0%, and its largest is 0.22 eV. Its differences between related molecules are 17% off, and 5 of the 5 that are clearly not zero have the right sign. The other methods' mean errors are PBE0-D3(BJ) 11.1% on 14, r²SCAN-D4 15.0% on 14, B2GP-PLYP-D3(BJ) 5.4% on 14, CCSD(T) 1.2% on 14.", "On 16 measured thresholds of dissociative ionisation (of halomethanes, three hydrides and three carbonyls), ωB97M-V is off by a mean of 0.25 eV (2.1%), which passes the limit of 3% that was set beforehand, as do its trends. It had no case like this one, so this counts as unchecked.", "Vertical affinities and the other thresholds have no check of their own."], "check_of_the_search": "120 of these molecules, of up to 25 atoms, were drawn at random and calculated again from other starts, with twice the search. Of 63 main-group ones, 59 kept their ionisation energies and adiabatic affinity within 0.05 eV (about 0.5% of an ionisation energy), and in 1 a value changed by over 0.2 eV or only one search found the ion. Of 57 with a transition metal, 54 kept their ionisation energies and adiabatic affinity within 0.05 eV (about 0.5% of an ionisation energy), and in none a value changed by over 0.2 eV or only one search found the ion.", "check_in_a_second_code": "Psi4 1.11 repeated ωB97M-V's single points for 56 small molecules drawn at random, from its own first guess and with no search for the electronic state. Of 99 adiabatic ionisation energies and affinities, 88 agree within 0.02 eV (about 0.2% of an ionisation energy, or 1% of an affinity), and 9 differ by over 0.1 eV. In 8 of those Psi4's total energies are the higher, as they would be if it stopped in a higher state. The median difference is 0.3 meV. ", "doubts": ["ωB97X-D3(BJ)'s bonds from iodine to heavy atoms are often 1 to 2% shorter than PBE0-D3(BJ)'s, and probably too short and stiff. We estimate that this lowers every method's vertical affinity and detachment energy by about 0.05 eV for each iodine, and by up to 0.3 eV (10 to 17%) in SnI4.", "Some of these results are doubtful; see the notes after them."], "ionisation": {"vertical_ionisation_energy": {"eV": {"ωB97M-V": 7.62, "PBE0-D3(BJ)": 7.55, "r²SCAN-D4": 7.47, "B2GP-PLYP-D3(BJ)": 7.4, "CCSD(T)": 7.49}, "agreement": "They agree on its sign, and span 0.22 eV (3% of ωB97M-V's).", "of_which_eV": {"spin–orbit": -0.17}}, "adiabatic_ionisation_energy": {"eV": {"ωB97M-V": 7.39, "PBE0-D3(BJ)": 7.33, "r²SCAN-D4": 7.27, "B2GP-PLYP-D3(BJ)": 7.2, "CCSD(T)": 7.37}, "agreement": "They agree on its sign, and span 0.19 eV (3% of ωB97M-V's).", "of_which_eV": {"zero-point": 0.01, "spin–orbit": -0.14}}, "the_ion's_relaxation_from_the_neutral's_structure_in_ωB97M-V_eV": -0.27, "the_orbital_that_is_emptied_in_ωB97M-V": {"percent_on": {"Ta 5d": 97}, "rms_radius_Å": 1.3, "without_that_electron_it_is_a": "triplet"}}, "attachment": {"vertical_electron_affinity": {"eV": {"ωB97M-V": 1.95, "PBE0-D3(BJ)": 1.57, "r²SCAN-D4": 1.45, "B2GP-PLYP-D3(BJ)": 1.76, "CCSD(T)": 1.78}, "agreement": "They agree on its sign, and span 0.50 eV (26% of ωB97M-V's).", "of_which_eV": {"spin–orbit": 0.25}}, "adiabatic_electron_affinity": {"eV": {"ωB97M-V": 2.05, "PBE0-D3(BJ)": 1.65, "r²SCAN-D4": 1.54, "B2GP-PLYP-D3(BJ)": 1.84, "CCSD(T)": 1.88}, "agreement": "They agree on its sign, and span 0.51 eV (25% of ωB97M-V's).", "of_which_eV": {"zero-point": 0.0, "spin–orbit": 0.26}}, "anion's_vertical_detachment_energy": {"eV": {"ωB97M-V": 2.05, "PBE0-D3(BJ)": 1.67, "r²SCAN-D4": 1.55, "B2GP-PLYP-D3(BJ)": 1.85, "CCSD(T)": 1.87}, "agreement": "They agree on its sign, and span 0.50 eV (24% of ωB97M-V's).", "of_which_eV": {"spin–orbit": 0.26}}, "the_ion's_relaxation_from_the_neutral's_structure_in_ωB97M-V_eV": -0.07, "the_extra_electron's_orbital_in_the_relaxed_anion_in_ωB97M-V": {"percent_on": {"Ta 6s": 53, "Ta 5d": 44}, "rms_radius_Å": 2.0, "without_that_electron_it_is_a": "quartet"}}, "breaking": {"a_threshold_is": "The least energy that an electron has to bring, for two parts at rest in their lowest forms. An ion can appear later than that, since no barrier or rate of breaking is calculated, and attachment happens only at the molecule's resonances, which aren't calculated either. A negative threshold means that the step gives out energy. To break a bond into neutrals or an ion pair, an electron usually has to excite the molecule first, which can take several eV more than the energy given. Only the breaks that are listed were calculated, and another, such as one within a ligand or the loss of H2 or HX, may need less.", "breaks": [{"parts": [{"species": "TaI", "name": "tantalum monoiodide", "spins": {"TaI": "quintet", "TaI⁺": "quartet", "TaI⁻": "quartet"}, "in_ωB97M-V_eV": {"adiabatic ionisation energy": 6.95, "adiabatic electron affinity": 1.93}}, {"species": "I", "name": "iodine atom", "spins": {"I": "doublet", "I⁺": "triplet", "I⁻": "singlet"}, "in_ωB97M-V_eV": {"adiabatic ionisation energy": 10.32, "adiabatic electron affinity": 2.92}}], "thresholds": [{"bond dissociation energy at 0 K": "TaI2 → TaI + I", "eV": {"ωB97M-V": 3.85, "PBE0-D3(BJ)": 3.93, "r²SCAN-D4": 3.95, "B2GP-PLYP-D3(BJ)": 4.16, "CCSD(T)": 4.0}, "agreement": "They agree on its sign, and span 0.31 eV (8% of ωB97M-V's).", "of_which_eV": {"zero-point": -0.01, "spin–orbit": -0.38}}, {"dissociative ionisation": "e⁻ + TaI2 → TaI⁺ + I + 2 e⁻", "eV": {"ωB97M-V": 10.8, "PBE0-D3(BJ)": 10.9, "r²SCAN-D4": 10.9, "B2GP-PLYP-D3(BJ)": 10.96, "CCSD(T)": 10.86}, "agreement": "They agree on its sign, and span 0.16 eV (1% of ωB97M-V's).", "of_which_eV": {"zero-point": -0.01, "spin–orbit": -0.34}, "dissociation_energy_of_TaI2⁺_into_these_in_ωB97M-V_eV": 3.41}, {"dissociative ionisation": "e⁻ + TaI2 → TaI + I⁺ + 2 e⁻", "eV": {"ωB97M-V": 14.18, "PBE0-D3(BJ)": 14.3, "r²SCAN-D4": 14.33, "B2GP-PLYP-D3(BJ)": 14.43, "CCSD(T)": 14.26}, "agreement": "They agree on its sign, and span 0.25 eV (2% of ωB97M-V's).", "of_which_eV": {"zero-point": -0.01, "spin–orbit": -0.58}, "dissociation_energy_of_TaI2⁺_into_these_in_ωB97M-V_eV": 6.79}, {"dissociative attachment": "e⁻ + TaI2 → TaI⁻ + I", "eV": {"ωB97M-V": 1.92, "PBE0-D3(BJ)": 2.36, "r²SCAN-D4": 2.45, "B2GP-PLYP-D3(BJ)": 2.35, "CCSD(T)": 2.1}, "agreement": "They agree on its sign, and span 0.53 eV (28% of ωB97M-V's).", "of_which_eV": {"zero-point": -0.02, "spin–orbit": -0.59}, "dissociation_energy_of_TaI2⁻_into_these_in_ωB97M-V_eV": 3.97}, {"dissociative attachment": "e⁻ + TaI2 → TaI + I⁻", "eV": {"PBE0-D3(BJ)": 0.97, "r²SCAN-D4": 0.95, "B2GP-PLYP-D3(BJ)": 1.24, "CCSD(T)": 1.06}, "of_which_eV": {"zero-point": -0.01, "spin–orbit": -0.07}, "dissociation_energy_of_TaI2⁻_into_these_in_ωB97M-V_eV": 2.98}, {"ion pair": "e⁻ + TaI2 → TaI⁺ + I⁻ + e⁻", "eV": {"ωB97M-V": 7.88, "PBE0-D3(BJ)": 7.93, "r²SCAN-D4": 7.89, "B2GP-PLYP-D3(BJ)": 8.05, "CCSD(T)": 7.92}, "agreement": "They agree on its sign, and span 0.17 eV (2% of ωB97M-V's).", "of_which_eV": {"zero-point": -0.01, "spin–orbit": -0.03}}]}], "notes": ["In ωB97M-V the lowest dissociative ionisation here is e⁻ + TaI2 → TaI⁺ + I + 2 e⁻, at 10.80 eV. It's the lowest in the other methods too.", "In ωB97M-V the lowest dissociative attachment here is e⁻ + TaI2 → TaI + I⁻, at 0.93 eV. It's the lowest in the other methods too."]}, "structures": [{"species": "TaI2", "spin": "quartet", "⟨S²⟩_in_ωB97M-V": 3.76, "spins_relaxed": ["doublet", "quartet"], "electronic_energies_of_other_low_spins_over_this_one_eV": {"doublet": {"ωB97M-V": 0.05, "PBE0-D3(BJ)": 0.3, "r²SCAN-D4": 0.22, "B2GP-PLYP-D3(BJ)": 0.19, "note": "This is a mixture of spins (⟨S²⟩ is 1.15 in ωB97M-V), so the pure doublet's gap may differ much."}}, "in_ωB97X-D3(BJ)": {"parts": [{"part": "Ta", "count": 1, "Hirshfeld_charge_e": 0.24, "Hirshfeld_spin": 2.94}, {"part": "I", "count": 2, "distances_Å": {"Ta–I": 2.612}, "Hirshfeld_charge_e": -0.12, "Hirshfeld_spin": 0.03}], "angles_degrees": {"I–Ta–I": [180]}, "zero_point_energy_eV": 0.028, "harmonic_wavenumbers_cm⁻¹": "12 14 176 249", "atoms_Å": "Ta 0.000 0.000 0.000; I 2.434 -0.059 0.946; I -2.434 0.059 -0.946"}}, {"species": "TaI2⁺", "spin": "triplet", "⟨S²⟩_in_ωB97M-V": 2.01, "spins_relaxed": ["singlet", "triplet", "quintet"], "electronic_energies_of_other_low_spins_over_this_one_eV": {"singlet": {"ωB97M-V": 0.15, "PBE0-D3(BJ)": 0.22, "r²SCAN-D4": 0.2, "B2GP-PLYP-D3(BJ)": 0.19, "note": "This is a mixture of spins (⟨S²⟩ is 0.93 in ωB97M-V), so the pure singlet's gap may differ much. It's probably about twice as large."}}, "starts_relaxed": {"by the learned potential": 48, "by DFT": 14}, "in_ωB97X-D3(BJ)": {"parts": [{"part": "Ta", "count": 1, "Hirshfeld_charge_e": 0.67, "Hirshfeld_spin": 1.94}, {"part": "I", "count": 2, "distances_Å": {"Ta–I": 2.515}, "Hirshfeld_charge_e": 0.17, "Hirshfeld_spin": 0.03}], "angles_degrees": {"I–Ta–I": [120]}, "zero_point_energy_eV": 0.035, "harmonic_wavenumbers_cm⁻¹": "46 242 278", "atoms_Å": "Ta 0.000 0.000 0.000; I 2.089 1.199 0.723; I -1.976 1.295 -0.862"}}, {"species": "TaI2⁻", "spin": "triplet", "⟨S²⟩_in_ωB97M-V": 2.02, "spins_relaxed": ["singlet", "triplet", "quintet"], "electronic_energies_of_other_low_spins_over_this_one_eV": {"singlet": {"ωB97M-V": 0.32, "PBE0-D3(BJ)": 0.24, "r²SCAN-D4": -0.01, "B2GP-PLYP-D3(BJ)": 0.27, "note": "This is a mixture of spins (⟨S²⟩ is 1.03 in ωB97M-V), so the pure singlet's gap may differ much. It's probably about twice as large."}, "quintet": {"ωB97M-V": 0.35, "PBE0-D3(BJ)": -0.08, "r²SCAN-D4": -0.16, "B2GP-PLYP-D3(BJ)": 0.29}}, "starts_relaxed": {"by the learned potential": 48, "by DFT": 18}, "in_ωB97X-D3(BJ)": {"parts": [{"part": "Ta", "count": 1, "Hirshfeld_charge_e": -0.29, "Hirshfeld_spin": 1.9}, {"part": "I", "count": 2, "distances_Å": {"Ta–I": 2.673}, "Hirshfeld_charge_e": -0.36, "Hirshfeld_spin": 0.05}], "angles_degrees": {"I–Ta–I": [180]}, "zero_point_energy_eV": 0.027, "harmonic_wavenumbers_cm⁻¹": "34 37 149 212", "atoms_Å": "Ta 0.000 0.000 0.000; I -2.275 0.145 1.395; I 2.275 -0.147 -1.394"}}], "notes_on_the_results": {"doubts": ["The spin–orbit shift, which is only rough for a transition metal's ions, is 0.59 eV for e⁻ + TaI2 → TaI⁻ + I (and over 0.3 eV for 3 more thresholds).", "The doublet of TaI2 lies too close to its quartet to be sure of its spin.", "The methods disagree on the spin of TaI2⁻: the quintet is lower in PBE0-D3(BJ) and r²SCAN-D4, by up to 0.16 eV. The relaxed TaI2⁻ is taken as the triplet in every method.", "The methods disagree on the spin of TaI: the triplet is lower in ωB97M-V, by up to 0.12 eV. The relaxed TaI is taken as the quintet in every method."]}, "run_times": ["ωB97X-D3(BJ) relaxations of a neutral species, with its vibrations, and its single points in four functionals and with spin–orbit coupling, and its ions at that structure, its Hartree–Fock orbitals and its dipole in small fields, in PySCF (3 atoms): 633 s on 8 vCPUs (AMD EPYC).", "CCSD(T) in a quadruple-zeta basis, in PySCF, 6 runs (3 atoms): 189 to 587 s each on 8 vCPUs (AMD EPYC).", "search over the ions' shapes, conformers and spins, with the learned potential OrbMol-v2 (3 atoms): 24 s on 4 vCPUs (AMD EPYC).", "ωB97X-D3(BJ) relaxations of a cation, with its vibrations, and its single points in four functionals and with spin–orbit coupling, in PySCF (3 atoms): 500 s on 8 vCPUs (Intel Xeon).", "ωB97X-D3(BJ) relaxations of an anion, with its vibrations, and its single points in four functionals and with spin–orbit coupling, in PySCF (3 atoms): 1,139 s on 8 vCPUs (AMD EPYC).", "ωB97X-D3(BJ) relaxations of a neutral species, with its vibrations, and its single points in four functionals and with spin–orbit coupling, and its ions at that structure, its Hartree–Fock orbitals and its dipole in small fields, in PySCF, 2 runs (1 to 2 atoms): 43 to 1,204 s each on 4 vCPUs (AMD EPYC).", "CCSD(T) in a quadruple-zeta basis, in PySCF, 6 runs (1 to 2 atoms): 11 to 406 s each on 4 vCPUs (AMD EPYC).", "ωB97X-D3(BJ) relaxations of a cation, with its vibrations, and its single points in four functionals and with spin–orbit coupling, in PySCF, 2 runs (1 to 2 atoms): 61 to 445 s each on 4 vCPUs (AMD EPYC).", "ωB97X-D3(BJ) relaxations of an anion, with its vibrations, and its single points in four functionals and with spin–orbit coupling, in PySCF, 2 runs (1 to 2 atoms): 39 to 806 s each on 4 vCPUs (AMD EPYC)."]}